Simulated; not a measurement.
{"material": "amorphous As₁₆Ge₁₅Te₆₉", "family": "infrared chalcogenide glasses", "design": {"base": "Te", "second": "Ge", "second_percent": 15, "third": "As", "third_percent": 16, "fourth": null, "fourth_percent": 0}, "nominal_atomic_percent": {"As": 16.0, "Ge": 15.0, "Te": 69.0}, "method": "A learned potential (a NEP) cooled 6 melts of about 100 atoms (starting temperature 1200 K) at 0.7 K/ps, under 0.3 GPa, and another, PET-MAD, annealed them. r²SCAN+rVV10 then relaxed each glass's atoms and volume at 0 K. The melts were cooled under a load, which was chosen to bring six trial glasses near their measured densities. So fast a quench leaves more disorder than a real glass has, and the composition may really crystallise or unmix. The cells were relaxed in r²SCAN+rVV10 at one k-point, without spin, first by VASP and then more tightly by our DFT code, which moved a cell's atoms by up to 0.47 Å. The density, the neighbours, the spectrum and HSE06's levels are our DFT code's, of the cells as it left them. The moduli, the formation energy and any dielectric constant are VASP's, of the cells as VASP had left them. A cell counts as relaxed if no force is over 0.15 eV/Å. A learned potential proposes how the ions follow a strain or a field, and directions in which it slides are pinned. That can leave one cell's modulus a fifth too high. The moduli are Voigt's averages, an upper bound. Neighbours are counted within 0.4 Å of the sum of their covalent radii but not across four-membered rings, and their means are over the atoms. The mean bond length averages each kind of bond's median. The formation energy is from the elements' crystals and molecules, whose runs had their own cutoff and k-meshes, with no correction. The electrons' responses are plain r²SCAN's. The spectrum is our DFT code's, of independent electrons on a 2×2×2 mesh, with the empty bands raised by HSE06's shift. Tauc's line is fitted where α is 100,000 to 400,000 per cm. The index is at 1550 nm, from that spectrum alone. The index leaves out the defects' absorption, below the Tauc gap or under 0.25 eV in r²SCAN. From that cut up to the foot of the range of Tauc's fit, or to 0.2 eV above the cut if that is higher, ε₂ is capped by a curve of Tauc's form, (1 − cut/E)², which is scaled to meet the spectrum there, so that ε₂ falls to zero with no step. That shape is a choice. The index's standard error holds the cut and the cap still. A nearly gapless cell's index can be a fifth from the others'. In plain r²SCAN the mean gap of the cells is 0.46 eV at Γ, but 0.28 eV on the spectrum's mesh, so a gap at Γ can overstate a cell's band gap.", "check_against_measurements": {"summary": "Against measurements on chalcogenide films and glasses, this method's mean error, and its root-mean-square error in a change, were: density 3% low and 4% (32 cases, and 1 with no value); Young's modulus 14% low and 20% (32 cases); index 7% high and 11% (18 cases); dielectric constant κ 4% high and 24% (8 cases, and 2 with no value); Tauc gap 22% low and 29% (27 cases). Over amorphous materials of all sorts, they were 1% high and 2% for 50 bond lengths, and 1% high and 13% for 53 coordination numbers. Between like materials the Tauc gap did no better than predicting no change. There were too few cases to judge dielectric constant κ. No formation energy or thermal conductivity was compared. The check didn't have the cap on the spectrum, or our DFT code's relaxation, spectra and levels, so the errors with those are untested.", "properties": {"density": {"bar": "met", "least_change_taken_as_resolved": "10%"}, "Young's modulus": {"bar": "missed, with an error in a change of 20%, against a bar of 13% and 44% for predicting no change", "least_change_taken_as_resolved": "22%"}, "refractive index": {"bar": "missed, with an error in a change of 11%, against a bar of 3.5% and 22% for predicting no change", "least_change_taken_as_resolved": "13%"}, "mean bond length": {"bar": "missed, with an error in a change of 2.7% among films, against a bar of 2% and 22% for predicting no change", "least_change_taken_as_resolved": "4%"}, "mean coordination number": {"bar": "missed, with an error in a change of 13% (15% among films), against a bar of 10% and 69% for predicting no change", "least_change_taken_as_resolved": "17%"}}, "failed": {"Tauc gap, between like materials": "an error in a change of 29%, against a bar of 9% and 24% for predicting no change"}}, "density_g_per_cm3": {"mean": 5.391, "standard_error": 0.024, "cells": 6}, "youngs_modulus_gpa": null, "refractive_index": null, "tauc_gap_ev": {"mean": 0.703, "standard_error": 0.041, "cells": 6}, "mean_coordination": {"mean": 2.53, "standard_error": 0.015, "cells": 6}, "mean_bond_length_angstrom": {"mean": 2.671, "standard_error": 0.006, "cells": 6}, "formation_energy_ev_per_atom": {"mean": 0.087, "standard_error": 0.003, "cells": 6}, "reuss_lower_bound_on_youngs_modulus_gpa": null, "neighbours": {"As": {"As": {"number": 0.708, "median_distance_angstrom": 2.501}, "Ge": {"number": 0.323, "median_distance_angstrom": 2.488}, "Te": {"number": 1.99, "median_distance_angstrom": 2.645}}, "Ge": {"As": {"number": 0.344, "median_distance_angstrom": 2.488}, "Ge": {"number": 0.022, "median_distance_angstrom": 2.419}, "Te": {"number": 3.422, "median_distance_angstrom": 2.631}}, "Te": {"As": {"number": 0.461, "median_distance_angstrom": 2.645}, "Ge": {"number": 0.744, "median_distance_angstrom": 2.631}, "Te": {"number": 0.937, "median_distance_angstrom": 2.822}}}, "spectrum": {"note": "Near and below the gap it includes the defect states that so fast a quench leaves. There one cell's transition can dominate, and so coarse a mesh can exaggerate it.", "photon_energy_ev": [0.2, 0.7, 1.2, 1.7, 2.2, 2.7, 3.2, 3.7], "epsilon_2": [0.0, 3.25, 6.781, 12.824, 15.653, 15.443, 13.762, 12.026]}, "each_cells_hse06_gap_between_levels_at_gamma_ev": [0.51, 0.389, 0.978, 0.922, 0.949, 0.42], "hse06_shift_of_the_spectrum_ev": 0.321, "each_cells_refractive_index": [null, 4.563, 4.056, 4.075, 4.226, 4.542], "notes_on_the_results": {"why_null": "Values of refractive_index and each_cells_refractive_index that aren't known to be sound are left out. Values of youngs_modulus_gpa and reuss_lower_bound_on_youngs_modulus_gpa that aren't known to be sound are left out.", "remarks": ["Cell 1 gave no response to a field. As VASP had left it, its gap in r²SCAN is under 0.25 eV on the spectrum's finer mesh, which is too narrow for a finite field, and its response is left out.", "Cell 2 gave no response to a field. As VASP had left it, its gap in r²SCAN is under 0.25 eV, which is too narrow for a finite field.", "Cell 3 gave no response to a field. The electrons didn't reach self-consistency.", "HSE06's highest filled and lowest empty levels at Γ may be a defect's.", "HSE06's shift is how much further apart it puts the six levels on each side of the gap, on average, than r²SCAN does.", "Tauc's line is fitted to the cells' mean r²SCAN spectrum of independent electrons, raised by HSE06's shift, where α is 100,000 to 400,000 cm⁻¹.", "The cells that have a spectrum have a mean density of 5.391 g/cm³."]}, "run_times": ["melt and quench on a learned NEP in LAMMPS, and an anneal on PET-MAD-S 1.6, 6 runs (100 atoms): 1,087 to 1,128 s each on 4 vCPUs (AMD EPYC).", "r²SCAN+rVV10 relaxation in our DFT code, 6 runs (100 atoms): 95 to 418 s each on 8 vCPUs (AMD EPYC, Intel Xeon).", "r²SCAN optical spectrum and HSE06 levels in our DFT code, 6 runs (100 atoms): 121 to 417 s each on 16 vCPUs (AMD EPYC, Intel Xeon)."]}